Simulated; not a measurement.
{"formula": "Mg2HfTiN4", "space_group": "P2/m", "property": "relaxed structure and formation energy", "method": {"name": "r²SCAN", "program": "dft", "known_error": "On compounds other than oxides and halides in our tests, it missed measured formation enthalpies by 0.06 eV per atom and volumes by 1.6% on average. Its competing phases and elements may have used any of our builds. Put on one zero, their energies agreed within 0.13 meV per atom in nine of ten, but about one magnetic run in fifty ended in another state."}, "notes": ["A learned potential took the relaxation's first steps, and DFT finished it. No distortion of lower symmetry was looked for, except any that an order of spins or orbitals brings, so the crystal may be unstable against one.", "The values with spin–orbit coupling rest on a further run, with no atom moved. All the others leave it out.", "The hull is built from a list of measured and predicted phases of these elements, in the same method. Most of those were relaxed by a learned potential and then loosely by DFT, which in a few left the potential's cell as it was.", "In our tests the cohesive energies of 22 transition metals missed by 0.4 eV per atom on average, and a compound carries its elements' errors in proportion.", "A label such as Mg1 counts that element's sites, in the structure's order.", "The formation energy is relative to hcp Mg, hcp Hf, ω-Ti (lower in r²SCAN than its usual form) and N₂ molecules.", "Our list of phases has no other structure of this formula, so none was compared."], "structure": {"cell": {"a": 5.363, "b": 3.103, "c": 5.36, "beta": 109.45}, "sites": [["Mg", "1a", 0, 0, 0], ["Mg", "1e", 0.5, 0.5, 0], ["Hf", "1f", 0, 0.5, 0.5], ["Ti", "1g", 0.5, 0, 0.5], ["N", "2m", 0.2532, 0, 0.7356], ["N", "2n", 0.2639, 0.5, 0.2685]], "relaxed_in": "r²SCAN", "before_relaxation": {"source": "a calculated one from the Alexandria database", "space_group": "P2/m", "cell": {"a": 5.389, "b": 3.119, "c": 5.392, "beta": 109.44}, "sites": [["Mg", "1a", 0, 0, 0], ["Mg", "1e", 0.5, 0.5, 0], ["Hf", "1f", 0, 0.5, 0.5], ["Ti", "1g", 0.5, 0, 0.5], ["N", "2m", 0.2525, 0, 0.7351], ["N", "2n", 0.2636, 0.5, 0.2688]]}}, "values": {"formation_energy_eV_per_atom": -1.592, "energy_above_hull_meV_per_atom": 30, "cohesive_energy_eV_per_atom": 5.79, "band_gap_eV": 0.9, "gap_is_direct": true, "least_direct_gap_eV": 0.9, "density_g_per_cm3": 6.54, "volume_Å3_per_atom": 10.51, "magnetic_order": "none", "formation_energy_with_spin_orbit_eV_per_atom": -1.592, "band_gap_with_spin_orbit_eV": 0.88, "least_direct_gap_with_spin_orbit_eV": 0.88, "dimensions_of_bonding": 3, "is_polar": false, "nearest_neighbours_Å": {"Ti–N": 2.11, "Hf–N": 2.17, "Mg–N": 2.21}, "neighbours": {"Mg1": "6 N (4 at 2.26 and 2 at 2.27 Å) [MgN₆ octahedron, angles 87 to 93°]", "Mg2": "6 N (2 at 2.21 and 4 at 2.22 Å) [MgN₆ octahedron, angles 86 to 94°]", "Hf": "6 N at 2.17 Å, 6 Mg at 3.10 Å, 4 Ti at 3.10 Å and 2 Hf at 3.10 Å [HfN₆ octahedron, angles 86 to 94°]", "Ti": "6 N (2 at 2.11 and 4 at 2.12 Å), 6 Mg at 3.10 Å, 4 Hf at 3.10 Å and 2 Ti at 3.10 Å [TiN₆ octahedron, angles 86 to 94°]", "N1": "1 Ti at 2.11 Å, 2 Hf at 2.17 Å and 3 Mg (2 at 2.22 and 1 at 2.27 Å)", "N2": "2 Ti at 2.12 Å, 1 Hf at 2.17 Å and 3 Mg (1 at 2.21 and 2 at 2.26 Å)"}, "shortest_distances_of_other_pairs_Å": {"Mg–Mg": 3.1}, "lowest_mixture_of_other_formulas": [{"formula": "MgHfN2", "space_group": "I4_1/amd", "share_of_atoms": 0.5, "formation_energy_eV_per_atom": -1.68, "structure_is_by_analogy": true}, {"formula": "MgTiN2", "space_group": "R-3m", "share_of_atoms": 0.5, "formation_energy_eV_per_atom": -1.564, "structure_is_from": "the Materials Project"}], "energy_above_that_mixture_meV_per_atom": 30}, "notes_on_the_results": {"notes": ["Through its 6 N, Mg1 shares edges with 6 Mg, 4 Hf and 2 Ti, and corners with 6 Ti. Through its 6 N, Mg2 shares edges with 6 Mg, 2 Hf and 4 Ti, and corners with 6 Hf. Through its 6 N, Hf shares edges with 6 Mg, 2 Hf and 4 Ti, and corners with 6 Mg. Through its 6 N, Ti shares edges with 6 Mg, 4 Hf and 2 Ti, and corners with 6 Mg.", "No lower state came from starting with parallel or opposed spins.", "The band gap is direct, at Γ.", "At its size, the gap in r²SCAN is typically 20 to 40% too narrow, by our tests, and can be under half the real one."]}, "run_times": {"relaxation_and_ground_state": ["The learned potential PET-MAD, first guess at the structure, which DFT may not use (8 atoms): 13 s on 4 vCPUs (Intel Xeon).", "r²SCAN single point, 6 runs: from 8 s (8 atoms, 128 k-points, light settings) to 18 s (16 atoms, 64 k-points, spin-polarised, light settings) on 4 vCPUs (AMD EPYC), summing to 76 s.", "r²SCAN relaxation (8 atoms, 240 k-points, 6 steps): 9 s on 16 vCPUs (AMD EPYC).", "r²SCAN single point with band energies (8 atoms, 250 k-points, bands at 394 k-points): 10 s on 16 vCPUs (AMD EPYC).", "r²SCAN single point with band energies (8 atoms, 250 k-points, bands at 21 k-points): 9 s on 4 vCPUs (AMD EPYC).", "r²SCAN+SOC single point with band energies (8 atoms, 128 k-points, bands at 13 k-points): 13 s on 16 vCPUs (AMD EPYC).", "Together these used 15 vCPU-minutes."]}}